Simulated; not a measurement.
{"formula": "LaAs2", "space_group": "Cc", "property": "orbital make-up of the electronic states", "method": {"name": "r²SCAN, with Löwdin's projections of the states", "program": "our DFT code", "known_error": "In our tests on 61 crystals, our DFT code and VASP agreed within 0.05 eV on a centre and 1 point on a share nine times in ten, but another choice of orbitals often changes a share by 10 to 60% of itself, and typically moves a centre by 0.1 eV, or by 0.3 for an early metal's d and 0.7 for a metal's p."}, "notes": ["Our DFT code projects the states on free atoms' orbitals, made orthogonal by Löwdin's method, and our own script averages over energy, so counts and shares are approximate.", "A shell's centre is the mean energy of the middle 80% of its filled states, over all its element's atoms, and its marks are the means around their 10% and 90% points. Its count includes its share of the bonds, so a formally empty shell has one too.", "Energies are from the valence-band top, and states are counted down to −12 eV, or −17 for La 5d, As 4s and As 4p. A shell may have gaps between its marks, so its centre is a mean and needn't be a level. Weight in a distant band can pull a mark far out, and the centre too.", "The shares of the highest filled and the lowest empty state are means over any states that are degenerate with them. Those within 0.3 eV can differ, since a flatter band nearby can outweigh that state.", "The rest of the states lies in shells that aren't named, such as most elements' outer s, or in no orbital, as between the atoms. Most metals' empty p shells aren't projected on, so their neighbours' counts and shares take in part of that weight.", "The d shell of La is wide enough to take in part of the neighbours' states, so its weight in the filled states can be too high.", "The f shell of La is empty in the free atom, so its count is mixed in from other states, and its weight in the filled states depends much on the projection.", "r²SCAN puts the empty f levels of La too low, so their share of the lowest empty states can be too high."], "structure": {"cell": {"a": 12.981, "b": 14.556, "c": 9.155, "beta": 134.81}, "sites": [["La", "4a", 0, 0.0405, 0], ["La", "4a", 0.1048, 0.4584, 0.304], ["La", "4a", 0.1833, 0.2218, 0.6023], ["La", "4a", 0.3898, 0.1973, 0.2067], ["As", "4a", 0.0803, 0.1286, 0.7864], ["As", "4a", 0.2029, 0.3772, 0.0967], ["As", "4a", 0.2926, 0.1274, 0.4276], ["As", "4a", 0.3136, 0.0256, 0.6752], ["As", "4a", 0.3201, 0.3735, 0.9687], ["As", "4a", 0.3947, 0.3725, 0.6937], ["As", "4a", 0.479, 0.1188, 0.9879], ["As", "4a", 0.4858, 0.2477, 0.6289]], "relaxed_in": "r²SCAN", "starting_structure": "a measured one from the Crystallography Open Database"}, "values": {"filled_shells": {"La 5d": {"electrons_per_atom": 2.0, "centre_eV": null, "lower_mark_eV": null, "upper_mark_eV": -0.6}, "La 4f": {"electrons_per_atom": 0.2, "centre_eV": -1.2, "lower_mark_eV": -4.7, "upper_mark_eV": -0.2}, "As 4s": {"electrons_per_atom": 1.6, "centre_eV": -10.16, "lower_mark_eV": -12.4, "upper_mark_eV": -6.5}, "As 4p": {"electrons_per_atom": 3.5, "centre_eV": -2.32, "lower_mark_eV": -6.4, "upper_mark_eV": -0.5}}, "shares_within_0.3_eV_of_the_valence_band_top_percent": {"As 4p": 70, "La 5d": 18, "La 4f": 7, "As 4s": 2, "the rest": 3}, "shares_within_0.3_eV_of_the_conduction_band_bottom_percent": {"La 5d": 42, "As 4p": 38, "La 4f": 9, "As 4s": 6, "the rest": 4}, "shares_of_the_highest_filled_state_percent": {"As 4p": 77, "La 4f": 11, "La 5d": 9, "As 4s": 1, "the rest": 3}, "shares_of_the_lowest_empty_state_percent": {"La 5d": 47, "As 4p": 37, "La 4f": 7, "As 4s": 5, "the rest": 4}}, "ground_state": {"method": "r²SCAN", "program": "our DFT code", "energy_above_hull_meV_per_atom": 0, "magnetic_order": "none"}, "notes_on_the_results": {"notes": ["Part of La 5d lies far down, among the s bands, which pull its lower mark down to −9.9 eV, and can pull its centre too, which comes out at −2.65 eV, so neither is given as a value.", "The remaining notes are on the crystal's structure and ground state.", "At its size, the gap in r²SCAN is typically 20 to 40% too narrow, by our tests, and can be under half the real one."]}, "run_times": {"this_property": ["Our DFT code, r²SCAN single point with density of states (24 atoms, 4×4×4 k-mesh, 8×8×8 k-mesh for the density of states): 6.3 min on 16 vCPUs (AMD EPYC)."]}}